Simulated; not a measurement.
{"material": "amorphous Hf₄₆Al₂₉Sc₁₃Si₁₂ oxide", "family": "amorphous high-κ oxides", "design": {"base": "Hf", "second": "Al", "second_percent": 29, "third": "Sc", "third_percent": 13, "fourth": "Si", "fourth_percent": 12, "nitrogen": 0}, "nominal_atomic_percent": {"Al": 10.39, "Hf": 16.49, "O": 64.16, "Sc": 4.66, "Si": 4.3}, "method": "One cell of this glass, which learned potentials quenched from the melt and DFT then relaxed. One cell's values scatter about the glass's. Springs kept the hot anions from pairing. So fast a quench leaves more disorder than a real glass has, and the composition may really crystallise or unmix. VASP then calculated the cells in r²SCAN+rVV10 at one k-point, without spin. A cell counts as relaxed if no force is over 0.15 eV/Å. A learned potential proposes how the ions follow a strain or a field, and directions in which it slides are pinned. That can leave one cell's modulus a fifth too high. The moduli are Voigt's averages, an upper bound. Neighbours are counted within 1.32 times the cation's usual distance to its three nearest anions, and their means are over the cations. The mean bond length averages each kind of bond's median. The formation energy is from the elements' crystals and molecules, whose runs had their own cutoff and k-meshes, with no correction. The electrons' responses are plain r²SCAN's. The spectrum is of independent electrons on a finer mesh, with the empty bands raised by HSE06's shift. Tauc's line is fitted where α is 30,000 to 200,000 per cm, and no gap is given where it ends well below the cells' lowest transitions. The index is at 633 nm, from ε∞ in a finite field, with that spectrum's dispersion.", "check_against_measurements": {"summary": "Against measurements on dense films and bulk glasses of oxides and oxynitrides, this method's mean error, and its root-mean-square error in a change, were: density 1% low and 5% (45 cases); Young's modulus 18% low and 21% (29 cases); index 1% high and 3% (34 cases); dielectric constant κ 3% low and 37% (76 cases); Tauc gap 13% low and 23% (31 cases, and 1 with no value). Over amorphous materials of all sorts, they were 1% high and 2% for 50 bond lengths, and 1% high and 13% for 53 coordination numbers. No formation energy or thermal conductivity was compared.", "properties": {"density": {"bar": "met", "least_change_taken_as_resolved": "12%"}, "Young's modulus": {"bar": "missed, with an error in a change of 21% (23% among films), against a bar of 11% and 64% for predicting no change", "least_change_taken_as_resolved": "26%"}, "refractive index": {"bar": "missed, with an error in a change of 4.1% among films, against a bar of 3.5% and 19% for predicting no change", "least_change_taken_as_resolved": "7%"}, "dielectric constant κ": {"bar": "missed, with an error in a change of 37% (45% among films), against a bar of 15% and 90% for predicting no change", "least_change_taken_as_resolved": "57%"}, "Tauc gap": {"bar": "missed, with an error in a change of 23%, against a bar of 9% and 39% for predicting no change", "least_change_taken_as_resolved": "26%"}, "mean bond length": {"bar": "missed, with an error in a change of 2.7% among films, against a bar of 2% and 22% for predicting no change", "least_change_taken_as_resolved": "4%"}, "mean coordination number": {"bar": "missed, with an error in a change of 13% (15% among films), against a bar of 10% and 69% for predicting no change", "least_change_taken_as_resolved": "17%"}}}, "atoms_in_the_cell": {"Al": 11, "Hf": 17, "O": 66, "Sc": 5, "Si": 4}, "density_g_per_cm3": 6.274, "youngs_modulus_gpa": 144.247, "mean_coordination": 5.459, "mean_bond_length_angstrom": 1.982, "formation_energy_ev_per_atom": -3.503, "static_dielectric_constant": 12.636, "refractive_index": 1.906, "tauc_gap_ev": 5.875, "bulk_modulus_gpa": 121.303, "shear_modulus_gpa": 55.403, "electronic_dielectric_constant": 3.548, "hse06_gap_between_levels_at_gamma_ev": 5.742, "failures": [], "structure_from_the_learned_potential": {"cubic_cell_side_angstrom": 10.79, "positions_angstrom": {"Al": [[3.277, 9.218, 1.324], [8.41, 10.204, 8.088], [9.735, 3.216, 1.455], [10.636, 6.461, 2.265], [5.268, 3.232, 3.777], [4.115, 2.948, 6.438], [5.261, 2.598, 8.871], [8.05, 0.41, 0.35], [4.415, 5.995, 5.477], [2.196, 1.11, 6.105], [7.569, 4.678, 8.879]], "Hf": [[10.723, 1.881, 9.772], [6.12, 3.032, 0.924], [5.643, 9.826, 9.276], [2.682, 5.987, 2.167], [6.058, 0.772, 6.108], [6.227, 8.582, 4.155], [7.99, 7.262, 10.105], [2.04, 4.242, 7.894], [6.377, 7.479, 7.245], [2.8, 7.455, 8.146], [1.239, 0.392, 2.414], [0.722, 9.79, 7.574], [0.809, 3.052, 4.269], [9.664, 5.036, 6.196], [0.061, 5.597, 9.954], [7.779, 5.336, 2.68], [3.019, 1.055, 9.867]], "O": [[3.189, 10.584, 2.526], [5.979, 4.301, 2.618], [6.6, 3.455, 9.73], [2.213, 3.855, 2.969], [0.968, 6.053, 0.945], [8.32, 0.741, 6.702], [5.009, 7.76, 5.62], [9.316, 1.624, 0.422], [3.408, 6.258, 4.038], [6.204, 9.915, 7.215], [7.244, 6.227, 0.899], [5.885, 5.651, 6.477], [3.597, 7.429, 1.148], [1.729, 8.283, 6.568], [4.669, 8.114, 8.432], [10.039, 7.497, 10.164], [9.824, 4.912, 2.433], [1.507, 8.677, 9.109], [0.257, 0.655, 6.313], [7.991, 3.57, 1.492], [8.189, 4.967, 4.703], [1.131, 0.381, 10.418], [8.662, 6.621, 7.198], [6.405, 8.569, 10.76], [5.13, 9.052, 2.372], [4.029, 1.258, 5.908], [2.107, 5.87, 9.198], [7.412, 0.173, 9.5], [2.271, 0.288, 7.742], [1.778, 2.672, 9.152], [9.869, 2.834, 5.521], [6.424, 6.844, 3.213], [10.03, 10.456, 8.944], [6.617, 1.084, 1.255], [4.77, 0.839, 8.696], [1.719, 1.206, 4.3], [10.426, 10.107, 3.0], [6.475, 2.322, 4.624], [2.278, 1.908, 1.11], [10.746, 2.261, 2.627], [8.996, 9.736, 0.838], [7.793, 9.524, 3.2], [10.209, 7.028, 5.337], [5.897, 2.58, 7.126], [10.702, 3.695, 0.001], [7.634, 8.155, 5.595], [1.475, 9.306, 1.304], [9.922, 2.262, 8.06], [2.97, 5.92, 6.677], [7.656, 8.61, 8.566], [8.866, 5.324, 9.829], [0.115, 4.946, 7.91], [4.484, 2.374, 10.551], [4.429, 2.331, 2.508], [9.631, 9.172, 6.868], [9.36, 7.621, 2.336], [3.974, 3.62, 8.084], [0.676, 4.871, 5.168], [5.671, 10.548, 4.443], [4.55, 4.075, 5.125], [8.167, 4.107, 7.334], [3.671, 4.47, 1.114], [6.665, 6.218, 8.912], [1.181, 6.954, 3.233], [3.941, 10.099, 10.643], [2.182, 2.936, 6.23]], "Sc": [[6.845, 3.999, 5.902], [0.178, 9.296, 10.588], [1.539, 6.724, 5.136], [5.65, 7.39, 1.357], [5.156, 0.242, 2.606]], "Si": [[3.097, 3.111, 1.78], [9.106, 7.818, 6.195], [9.163, 9.253, 2.444], [9.732, 1.61, 6.605]]}}, "structure_relaxed_by_dft": {"cubic_cell_side_angstrom": 10.773, "positions_angstrom": {"Al": [[3.303, 9.18, 1.35], [8.447, 10.192, 8.106], [9.706, 3.222, 1.42], [10.625, 6.467, 2.256], [5.273, 3.207, 3.796], [4.099, 2.926, 6.443], [5.257, 2.589, 8.87], [8.008, 0.429, 0.326], [4.408, 5.969, 5.482], [2.17, 1.109, 6.07], [7.554, 4.685, 8.866]], "Hf": [[10.698, 1.852, 9.752], [6.09, 3.082, 0.929], [5.618, 9.805, 9.265], [2.675, 5.973, 2.164], [6.027, 0.74, 6.118], [6.186, 8.569, 4.158], [7.985, 7.269, 10.102], [2.029, 4.208, 7.89], [6.371, 7.477, 7.24], [2.804, 7.416, 8.165], [1.245, 0.413, 2.301], [0.747, 9.751, 7.565], [0.798, 3.049, 4.218], [9.653, 5.033, 6.191], [0.06, 5.583, 9.936], [7.773, 5.331, 2.688], [3.012, 1.058, 9.897]], "O": [[3.187, 10.62, 2.469], [5.992, 4.296, 2.673], [6.583, 3.47, 9.718], [2.231, 3.878, 2.94], [0.976, 6.039, 0.943], [8.303, 0.71, 6.7], [4.991, 7.733, 5.623], [9.269, 1.64, 0.398], [3.419, 6.247, 4.031], [6.105, 9.844, 7.192], [7.224, 6.2, 0.893], [5.886, 5.636, 6.469], [3.604, 7.39, 1.124], [1.745, 8.247, 6.587], [4.661, 8.073, 8.455], [10.037, 7.491, 10.124], [9.812, 4.915, 2.409], [1.546, 8.685, 9.126], [0.259, 0.615, 6.278], [7.969, 3.572, 1.494], [8.181, 4.954, 4.702], [1.102, 0.395, 10.599], [8.618, 6.62, 7.176], [6.398, 8.568, 10.757], [5.062, 9.021, 2.375], [3.999, 1.243, 5.911], [2.1, 5.836, 9.197], [7.399, 0.186, 9.452], [2.233, 0.321, 7.754], [1.766, 2.637, 9.151], [9.853, 2.81, 5.481], [6.428, 6.845, 3.204], [10.074, 10.467, 8.961], [6.585, 1.105, 1.221], [4.747, 0.839, 8.694], [1.704, 1.227, 4.254], [10.368, 10.155, 2.895], [6.471, 2.286, 4.636], [2.313, 1.965, 1.083], [10.743, 2.28, 2.563], [8.93, 9.71, 0.776], [7.723, 9.52, 3.141], [10.208, 7.024, 5.35], [5.881, 2.56, 7.128], [10.679, 3.688, 10.746], [7.625, 8.191, 5.577], [1.502, 9.215, 1.336], [9.934, 2.246, 8.016], [2.975, 5.889, 6.683], [7.642, 8.616, 8.553], [8.848, 5.33, 9.817], [0.113, 4.946, 7.895], [4.48, 2.369, 10.543], [4.44, 2.328, 2.517], [9.625, 9.15, 6.908], [9.351, 7.634, 2.3], [3.962, 3.605, 8.089], [0.675, 4.86, 5.152], [5.626, 10.525, 4.439], [4.543, 4.053, 5.135], [8.159, 4.094, 7.329], [3.788, 4.484, 1.13], [6.657, 6.225, 8.909], [1.184, 6.936, 3.235], [3.936, 10.075, 10.639], [2.162, 2.934, 6.219]], "Sc": [[6.839, 3.977, 5.898], [0.205, 9.252, 10.611], [1.557, 6.703, 5.135], [5.645, 7.362, 1.349], [5.167, 0.245, 2.583]], "Si": [[3.145, 3.136, 1.774], [9.088, 7.821, 6.184], [9.108, 9.267, 2.391], [9.717, 1.585, 6.564]]}}, "run_times": ["melt and quench on the learned potential PET-MAD-S 1.6 (with VASP's single points, to correct its pressure), 6 runs (98 to 103 atoms): 6,088 to 6,883 s each on 4 vCPUs (AMD EPYC).", "r²SCAN+rVV10 relaxation in VASP, 6 runs (98 to 103 atoms): 338 to 1,543 s each on 16 vCPUs (AMD EPYC, Intel Xeon).", "r²SCAN response to a field in VASP, 4 runs (98 to 103 atoms): 1,117 to 2,321 s each on 16 vCPUs (AMD EPYC, Intel Xeon).", "r²SCAN+rVV10 force constants in VASP, 4 runs (98 to 103 atoms): 706 to 1,194 s each on 16 vCPUs (AMD EPYC, Intel Xeon).", "r²SCAN+rVV10 elastic constants in VASP, 6 runs (98 to 103 atoms): 1,019 to 1,922 s each on 16 vCPUs (AMD EPYC, Intel Xeon).", "HSE06 levels in VASP, 4 runs (98 to 103 atoms): 182 to 231 s each on 16 vCPUs (AMD EPYC).", "r²SCAN optical spectrum in VASP, 4 runs (98 to 103 atoms): 528 to 851 s each on 16 vCPUs (AMD EPYC, Intel Xeon)."]}